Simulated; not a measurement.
{"material": "anatase TiO₂ with 2 Al for Ti and 1 O vacancy in 8 formula units, in the lowest arrangement found, stress-free", "wanted": "its permittivity, soft modes and gap, as a capacitor's dielectric", "series": ["anatase TiO₂ with n times 2 Al for Ti and 1 O vacancy, in the lowest arrangement found, stress-free: the share changes", "anatase TiO₂ with 2 M for Ti and 1 O vacancy in 8 formula units, in the lowest arrangement found, stress-free: M changes", "anatase TiO₂ with 2 Al for Ti in 8 formula units, made neutral, in the lowest arrangement found, stress-free: what makes it neutral changes"], "method": "Plane-wave PAW DFT in VASP 6.6.1 (a patched build, r10), at 0 K and without spin, in a neutral periodic cell, Ti₆Al₂O₁₅. It has a cutoff of 600 eV, mostly the GW potentials, a correction for Pulay stress, and 8 k-points, moved a quarter of a step off Γ. The learned potential PET-MAD relaxed all 13 distinct arrangements of the added and missing atoms. It then searched for distortions from 215 shaken starts, and PBEsol relaxed its lowest 4 minima and went on from the lowest. The arrangements had two searches, of which the second and longer favoured symmetric ones, and replaced the first only if PBEsol put it 3 meV per formula unit lower. Each functional relaxed the atoms and the lattice itself, and went on downhill wherever a vibration at Γ was unstable, alone or with a strain, whose stiffness was taken from the learned potential. So only distortions with this cell's period were tried. Force constants are by central differences: along all 66 directions in PBEsol, and along the soft and polar ones (10 in r²SCAN+rVV10 and 11 in the LDA) in the others, with PBEsol's between the rest. Optical permittivities and Born charges are by perturbation theory, which VASP doesn't have for meta-GGAs. So each permittivity that is labelled r²SCAN+rVV10 has that functional's structure and forces, but PBEsol's optical part and Born charges on that structure. For fields of 1 MV/cm, the atoms are relaxed at fixed strain under the field's forces on their zero-field Born charges, with the symmetry that the field leaves. Gaps are on a finer mesh through Γ. A hybrid's is for the r²SCAN+rVV10 structure, as PBEsol's gap there plus the hybrid's change from it on a coarse mesh. The dielectric-dependent hybrid is PBE0 with its share of exact exchange set to 1 over PBEsol's mean optical permittivity there.", "definitions": "Permittivities are relative and at fixed strain, for one domain with classical ions at 0 K, and have no part from moving walls, hopping defects or carriers. a, b and c are the conventional axes of the ideal anatase structure, as this cell deforms them. Where it shears them, values along a, b and c are along the three perpendicular directions that lie nearest to them. A mean is a third of the trace. A numerical range is for every force constant being 0.1 eV/Å² stiffer or softer, and a permittivity is given as over a value where a direction that carries a dipole is too flat to resolve. The permittivity between two fields is the change in electric displacement over the change in field, each applied to the relaxed cell. An axis's soft mode is the lowest transverse vibration that gives at least a tenth of the ions' permittivity along it, or else the one that gives most. Where several give about a tenth, a slight change in the forces can change which that is. A negative frequency is an imaginary one. A polar distortion is one that allows a polarisation which the ions on their ideal sites wouldn't, and may be only a dopant's off-centring. Shifts are from the nearest ideal sites, less the anions' mean shift. Their polarisation has no part from the electrons, and includes that of the atoms that move around a dopant or vacancy, which isn't ferroelectricity. Space groups hold within 0.012 Å, and coordinations are Hoppe's effective ones. A cell's framework is the bonds of the cations on Ti's sites, up to 1.3 times each one's mean length. The cell counts as its phase while it keeps most of the ideal framework's bonds, gains few others, and keeps roughly its shape, so it may be tilted, distorted, or rebuilt around a dopant.", "known_errors": ["Against measurements, where the first method is judged by marks that were set beforehand. In these checks alone, a cell with any polar distortion counts as having a 1/ε of 0, since none of the measured crystals is ferroelectric.", "1/ε of rutile, anatase, SnO₂ and GeO₂ at room temperature, in r²SCAN+rVV10, PBEsol and the LDA: 7 values are off by a mean 27%, 31% and 21%, or with signs −23%, −31% and −19% (mark 20%). That misses.", "1/ε of rutile, titanates and BaZrO₃ under 50 K, in r²SCAN+rVV10, PBEsol and the LDA: 6 values are off by a mean 32%, 49% and 31%, or with signs −27%, −49% and −2.7% (mark 20%). That misses.", "1/ε between undoped oxides or their axes, in r²SCAN+rVV10, PBEsol and the LDA: 20 changes are off by 23%, 24% and 26% of their mean size (mark 50%); the sign is right in 20, 20 and 20 of 20 (mark 80%). That passes. Scored again afterwards, with each polar cell's own permittivity: 20 changes are off by 24%, 26% and 26% of their mean size; the sign is right in 20, 19 and 20 of 20.", "1/ε with doping or alloying, in rutile, perovskites and MgO, where Al in rutile has only a sign, in r²SCAN+rVV10, PBEsol and the LDA: 7 changes are off by 132%, 122% and 136% of their mean size (mark 50%); the sign is right in 8, 5 and 7 of 10 (mark 80%). That misses. Scored again afterwards, with each polar cell's own permittivity: 7 changes are off by 62%, 72% and 63% of their mean size; the sign is right in 8, 6 and 7 of 10.", "SrTiO₃'s permittivity between ±1 MV/cm at room temperature, from a fit that is probably extrapolated, and which of two directions in rutile a field lowers more, in r²SCAN+rVV10, PBEsol and the LDA: 1 value is off by 39%, 54% and 17%, or with signs 39%, 54% and 17% (mark 30%); the sign is right in 1, 1 and 1 of 1 (mark 100%). That misses.", "Undoped oxides' soft modes at room temperature, in r²SCAN+rVV10, PBEsol and the LDA: 11 values are off by a mean 17%, 27% and 15%, or with signs −14%, −27% and −9% (mark 15%). That misses.", "Undoped oxides' lattice constants at room temperature, in r²SCAN+rVV10, PBEsol and the LDA: 12 values are off by a mean 0.2%, 0.3% and 1.2%, or with signs −0.2%, −0.3% and −1.2% (mark 0.5%). That passes.", "Undoped oxides' optical permittivity, which for the first method is PBEsol's on its structure, in r²SCAN+rVV10, PBEsol and the LDA: 7 values are off by a mean 15%, 16% and 15%, or with signs 15%, 16% and 15% (mark 10%). That misses.", "Undoped oxides' gaps, mostly optical ones, in HSE06, the dielectric-dependent hybrid, r²SCAN+rVV10, PBEsol and the LDA: 18 values are off by a mean 8%, 6%, 29%, 42% and 40%, or with signs −2.6%, 3.0%, −29%, −42% and −40% (mark 10%); 11 changes are off by 38%, 20%, 38%, 48% and 43% of their mean size (mark 50%); the sign is right in 10, 11, 10, 9 and 10 of 11 (mark 80%). That passes.", "A ferroelectric cell's permittivity is that of one frozen domain. So a dopant or strain that makes it more polar can lower it here, and yet raise it at room temperature, by bringing the Curie point nearer. No such permittivity has a check against measurements.", "A finer k-mesh moved a soft mode's force constant by up to 0.1 eV/Å² in rutile, anatase and SrTiO₃, which is about 3% of a permittivity of 100, and 30% of one of 1,000. Equivalent axes can differ by as much. Four cases were repeated whole on finer meshes, which moved their gaps by under 1%.", "In the first 63 repeats in Quantum ESPRESSO, with other potentials, PBEsol's 1/ε differed by a median 3%. Soft crystals differed more: KTaO₃'s permittivity was about 330 here and 2,500 there, and BaO's 109 and 75.", "A doped cell is one arrangement, and not an average over them. So the arrangement, and the cell's shape, can decide the sign of a change, and of a trend with the share.", "The learned potential slightly favours polar forms. Of the first 135 cells that were searched again from another seed, two ended lower, by 1 and 4 meV per formula unit. "], "doubts": ["Some of these results are doubtful; see the notes after them."], "static_permittivity_along_a_b_c": {"r²SCAN+rVV10": [15.8, 21.2, 18.2], "LDA": [16.8, 20.7, 18.5]}, "optical_permittivity_along_a_b_c": {"LDA": [5.54, 5.61, 5.64]}, "soft_mode_along_a_b_c_per_cm": {"r²SCAN+rVV10": [368, 87, 87], "LDA": [17, 126, 91]}, "its_share_of_the_ions'_permittivity": {"r²SCAN+rVV10": [0.15, 0.15, 0.13], "LDA": [0.11, 0.12, 0.12]}, "gap_eV": {"r²SCAN+rVV10": 3.17, "LDA": 2.75, "HSE06": 4.42, "dielectric-dependent hybrid": 4.48}, "dielectric-dependent_hybrid's_share_of_exact_exchange": 0.18, "space_group": {"r²SCAN+rVV10": "P-1", "PBEsol": "P-1", "LDA": "P-1"}, "a_b_c_A": {"r²SCAN+rVV10": [3.404, 3.623, 10.292], "LDA": [3.392, 3.578, 10.212]}, "angles_deg": {"r²SCAN+rVV10": [77.5, 93.8, 91.0], "LDA": [77.0, 93.8, 91.0]}, "volume_per_formula_unit_A3": {"r²SCAN+rVV10": 30.9, "LDA": 30.12}, "mean_polar_shift_of_Ti_along_a_b_c_A": {"r²SCAN+rVV10": [0.0, 0.0, 0.0], "LDA": [0.0, 0.0, 0.0]}, "what_explains_them_in_r²SCAN+rVV10": {"by_element": {"Al": {"mean_bond_A": 1.819, "shortest_bond_A": 1.778, "coordination": 4.8, "largest_shift_A": 0.3}, "Ti": {"mean_bond_A": 1.931, "shortest_bond_A": 1.778, "coordination": 5.4, "largest_shift_A": 0.5}, "O": {"largest_shift_A": 1.28}}, "framework's_bonds": {"ideal": 45, "lost": 1, "new": 2}, "cations_on_the_sites_beside_each_anion_vacancy": ["Al Ti Ti"], "valence_edge": {"over_the_mean_potential_at_the_oxygen_cores_eV": 122.2, "elements'_shares": {"O": 0.95}}, "conduction_edge": {"over_the_mean_potential_at_the_oxygen_cores_eV": 125.36, "elements'_shares": {"Ti": 0.97}}}, "changes": {"from": "anatase TiO₂, stress-free", "1000 over the mean static permittivity": {"r²SCAN+rVV10": 33.3, "LDA": 31.2, "methods_agree_on_the_sign": "yes"}, "the permittivity between fields of ±1 MV/cm along the most polarisable axis": {"r²SCAN+rVV10": -36.1, "LDA": -32.4, "methods_agree_on_the_sign": "yes"}, "the gap, in eV": {"r²SCAN+rVV10": 0.62, "LDA": 0.64, "HSE06": 0.73, "dielectric-dependent hybrid": 0.98, "methods_agree_on_the_sign": "yes"}}, "notes_on_the_results": {"doubts": ["The anatase cell may be better seen as another phase, since in r²SCAN+rVV10 4 of its Ti's octahedra have twisted into trigonal prisms.", "The anatase cell is partly rebuilt, since its framework has 2 bonds that the ideal phase lacks.", "In the LDA a vibration is so flat that the space group, and the directions of any tilts or polarisation, aren't settled."]}, "run_times": ["a search with the learned potential PET-MAD (23 atoms): 185 s on 16 vCPUs (AMD EPYC).", "a search with the learned potential PET-MAD (23 atoms): 278 s on 32 vCPUs (AMD EPYC).", "PBEsol relaxation in VASP, 5 runs (23 atoms): 93 to 227 s each on 16 vCPUs (AMD EPYC, Intel Xeon).", "PBEsol forces on displaced atoms in VASP, 3 runs (23 atoms): 704 to 1,086 s each on 16 vCPUs (AMD EPYC).", "r²SCAN+rVV10 relaxation in VASP (23 atoms): 713 s on 16 vCPUs (AMD EPYC).", "PBEsol permittivity and Born charges by perturbation theory in VASP, 2 runs (23 atoms): 411 to 685 s each on 16 vCPUs (AMD EPYC).", "r²SCAN+rVV10 forces on displaced atoms in VASP, 2 runs (23 atoms): 887 to 1,010 s each on 16 vCPUs (AMD EPYC).", "r²SCAN+rVV10 relaxation under constant forces in VASP (23 atoms): 634 s on 16 vCPUs (Intel Xeon).", "r²SCAN+rVV10 levels on a fine mesh in VASP (23 atoms): 420 s on 16 vCPUs (AMD EPYC).", "PBEsol relaxation under constant forces in VASP (23 atoms): 158 s on 16 vCPUs (AMD EPYC).", "PBEsol levels on a fine mesh in VASP, 2 runs (23 atoms): 126 to 166 s each on 16 vCPUs (AMD EPYC).", "LDA relaxation in VASP (23 atoms): 213 s on 16 vCPUs (AMD EPYC).", "LDA forces on displaced atoms in VASP, 2 runs (23 atoms): 125 to 466 s each on 16 vCPUs (AMD EPYC).", "LDA permittivity and Born charges by perturbation theory in VASP (23 atoms): 659 s on 16 vCPUs (AMD EPYC).", "LDA relaxation under constant forces in VASP (23 atoms): 358 s on 16 vCPUs (AMD EPYC).", "LDA levels on a fine mesh in VASP (23 atoms): 164 s on 16 vCPUs (AMD EPYC).", "HSE06 single point in VASP (23 atoms): 661 s on 32 vCPUs (Intel Xeon).", "dielectric-dependent hybrid single point in VASP (23 atoms): 567 s on 32 vCPUs (AMD EPYC)."]}